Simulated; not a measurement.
{"formula": "La2Ni4GaSn3", "space_group": "P-4m2", "property": "plasma frequency and Fermi velocity", "method": {"name": "r²SCAN", "program": "The DFT code and BoltzTraP2 26.3.1", "known_error": "In our tests on 28 metals, its plasma frequencies missed the measured ones by 13% in the median and were mostly too high, most of all in the magnets Fe and FeSn, at 1.7 and 2.6 times the measured."}, "notes": ["BoltzTraP2 interpolated the bands from 270 irreducible k-points. The sums over the Fermi surface are at 300 K, without spin–orbit coupling. The plasma frequency is Drude's, unscreened. All electrons are taken to have one mean free path λ, which isn't calculated. Correlations that make electrons heavier are left out."], "values": {"plasma_frequency_eV": 3.99, "rms_fermi_velocity_1e5_m_per_s": 4.11, "resistivity_times_mean_free_path_1e-16_ohm_m2": 13.7, "lowest_plasma_frequency_eV": 3.07, "highest_plasma_frequency_eV": 4.38, "resistivity_times_mean_free_path_along_best_axis_1e-16_ohm_m2": 11.1, "resistivity_times_mean_free_path_along_worst_axis_1e-16_ohm_m2": 25.7}, "structure": {"cell": {"a": 4.403, "c": 10.129}, "sites": [["La", "2g", 0, 0.5, 0.2484], ["Ni", "1a", 0, 0, 0], ["Ni", "1b", 0.5, 0.5, 0], ["Ni", "2g", 0, 0.5, 0.6227], ["Ga", "1c", 0.5, 0.5, 0.5], ["Sn", "1d", 0, 0, 0.5], ["Sn", "2g", 0, 0.5, 0.8735]], "relaxed_in": "r²SCAN", "starting_structure": "a calculated one from the Alexandria database"}, "ground_state": {"method": "r²SCAN", "program": "dft", "energy_above_hull_meV_per_atom": 16, "magnetic_order": "none"}, "notes_on_the_results": {"notes": ["The plasma frequency is 4.38 eV in the ab plane and 3.07 along c, with a root mean square of 3.99. On their own k-mesh, these sums have 0.71 states per eV and atom at the Fermi level.", "The resistivity times λ is 11.1 × 10⁻¹⁶ Ω m² in the ab plane and 25.7 along c, with a harmonic mean of 13.7."]}, "run_times": {"this_property": ["r²SCAN single point with band energies (10 atoms, 256 k-points, bands at 50 k-points): 36 s on 4 vCPUs (AMD EPYC).", "r²SCAN single point with band energies, 4 runs (10 atoms, 256 k-points): from 17 s (bands at 115 k-points) to 41 s (bands at 320 k-points) on 16 vCPUs (AMD EPYC), summing to 2.0 min.", "BoltzTraP2, band interpolation and Boltzmann transport, 3 runs (10 atoms, 8 bands): from 7 s (270 irreducible k-points) to 9 s (50 irreducible k-points) on 4 vCPUs (AMD EPYC), summing to 24 s.", "Together these used 37 vCPU-minutes."]}}